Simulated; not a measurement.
{"formula": "Zr3Co8Ga", "space_group": "P3m1", "property": "plasma frequency and Fermi velocity", "method": {"name": "r²SCAN", "program": "The DFT code and BoltzTraP2 26.3.1", "known_error": "In our tests on 28 metals, its plasma frequencies missed the measured ones by 13% in the median and were mostly too high, most of all in the magnets Fe and FeSn, at 1.7 and 2.6 times the measured."}, "notes": ["BoltzTraP2 interpolated the bands from 1580 irreducible k-points. The sums over the Fermi surface are at 300 K, without spin–orbit coupling. The plasma frequency is Drude's, unscreened. All electrons are taken to have one mean free path λ, which isn't calculated. Correlations that make electrons heavier are left out.", "These are the figures of the magnetic order that is given, and can change much with that order.", "The remaining notes are on the crystal's structure and ground state.", "r²SCAN puts the magnetic metals Cr, Fe and Co too low in energy beside many of their compounds, so one that has been made can seem unstable, most of all where that element is among its competing phases.", "r²SCAN can give a metal moments that are too large, or that the real one lacks, and can choose the wrong order."], "caution": "The crystal's structure or ground state is in some doubt; see the notes after the results.", "values": {"plasma_frequency_eV": 1.29, "rms_fermi_velocity_1e5_m_per_s": 1.07, "resistivity_times_mean_free_path_1e-16_ohm_m2": 34.4, "lowest_plasma_frequency_eV": 0.75, "highest_plasma_frequency_eV": 1.49, "resistivity_times_mean_free_path_along_best_axis_1e-16_ohm_m2": 26.4, "resistivity_times_mean_free_path_along_worst_axis_1e-16_ohm_m2": 88.0}, "structure": {"cell": {"a": 4.811, "c": 8.11}, "sites": [["Zr", "1a", 0, 0, 0], ["Zr", "1a", 0, 0, 0.3818], ["Zr", "1b", "1/3", "2/3", 0.5316], ["Co", "1c", "2/3", "1/3", 0.4426], ["Co", "1c", "2/3", "1/3", 0.9428], ["Co", "3d", 0.4983, 0.5017, 0.1925], ["Co", "3d", 0.8353, 0.1647, 0.699], ["Ga", "1b", "1/3", "2/3", 0.8922]], "relaxed_in": "r²SCAN", "starting_structure": "a guess, made by putting other elements into a structure that a learned potential had relaxed, and scaling its cell"}, "ground_state": {"method": "r²SCAN", "program": "dft", "energy_above_hull_meV_per_atom": 74, "magnetic_order": "antiferromagnetic", "kind_of_order_is_decided_in_this_method": false}, "notes_on_the_results": {"notes": ["The plasma frequency is 1.49 eV in the ab plane and 0.75 along c, with a root mean square of 1.29. On their own k-mesh, these sums have 0.76 states per eV and atom at the Fermi level.", "The resistivity times λ is 26.4 × 10⁻¹⁶ Ω m² in the ab plane and 88.0 along c, with a harmonic mean of 34.4.", "The remaining notes are on the crystal's structure and ground state.", "Another structure of this formula, one from Alexandria in space group R3m, lies 10 meV per atom below the crystal.", "The magnetic order is undecided, since the lowest states are too close to rank with confidence."]}, "run_times": {"this_property": ["r²SCAN single point with band energies, 21 runs (24 atoms, 400 k-points, spin-polarised): from 55 s (bands at 36 k-points) to 5.9 min (bands at 226 k-points) on 16 vCPUs, summing to 75 min.", "BoltzTraP2, band interpolation and Boltzmann transport, 5 runs (24 atoms): from 6 s (30 bands, 36 irreducible k-points) to 21 s (32 bands, 1,580 irreducible k-points) on 4 vCPUs (Intel Xeon), summing to 49 s.", "Together these used 20 vCPU-hours."]}}